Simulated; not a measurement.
{"formula": "Zr2Pd9Sn", "space_group": "P4/mmm", "property": "orbital make-up of the electronic states", "method": {"name": "r²SCAN, with Löwdin's projections of the states", "program": "our DFT code", "known_error": "In our tests on 61 crystals, our DFT code and VASP agreed within 0.05 eV on a centre and 1 point on a share nine times in ten, but another choice of orbitals often changes a share by 10 to 60% of itself, and typically moves a centre by 0.1 eV, or by 0.3 for an early metal's d and 0.7 for a metal's p."}, "notes": ["Our DFT code projects the states on free atoms' orbitals, made orthogonal by Löwdin's method, and our own script averages over energy, so counts and shares are approximate.", "A shell's centre is the mean energy of the middle 80% of its filled states, over all its element's atoms, and its marks are the means around their 10% and 90% points. Its count includes its share of the bonds, so a formally empty shell has one too.", "Energies are from the Fermi level, and states are counted down to −12 eV, or −17 for Zr 4d, Sn 5s and Sn 5p. A shell may have gaps between its marks, so its centre is a mean and needn't be a level. Weight in a distant band can pull a mark far out, and the centre too.", "Densities of states are of both spins, and are converged to about 5%, except beside narrow peaks and in dips. Those at the Fermi level are averaged over about 0.1 eV, so beside a steep edge they take in its tail.", "The rest of the states lies in shells that aren't named, such as most elements' outer s, or in no orbital, as between the atoms. Most metals' empty p shells aren't projected on, so their neighbours' counts and shares take in part of that weight.", "These states are calculated without spin–orbit coupling, which would split Sn 5p."], "values": {"filled_shells": {"Zr 4d": {"electrons_per_atom": 2.8, "centre_eV": -3.49, "lower_mark_eV": -5.5, "upper_mark_eV": -1.0}, "Pd 4d": {"electrons_per_atom": 9.3, "centre_eV": -3.42, "lower_mark_eV": -5.2, "upper_mark_eV": -1.6}, "Sn 5s": {"electrons_per_atom": 1.4, "centre_eV": -7.91, "lower_mark_eV": -9.9, "upper_mark_eV": -1.7}, "Sn 5p": {"electrons_per_atom": 2.5, "centre_eV": -4.48, "lower_mark_eV": -6.2, "upper_mark_eV": -1.1}}, "states_at_the_fermi_level_per_eV_per_atom": 0.17, "mean_states_per_eV_per_atom_in_ranges_from_the_fermi_level": {"−1.5 to 0 eV": 0.54, "−0.3 to 0 eV": 0.15, "0 to 0.3 eV": 0.16, "0 to 1.5 eV": 0.66}, "shares_at_the_fermi_level_percent": {"Pd 4d": 30, "Sn 5p": 24, "Zr 4d": 20, "Sn 5s": 1, "the rest": 25}, "states_at_the_fermi_level_per_eV_per_atom_of_its_element": {"Zr 4d": 0.2, "Pd 4d": 0.067, "Sn 5s": 0.025, "Sn 5p": 0.48}}, "structure": {"cell": {"a": 3.999, "c": 11.999}, "sites": [["Zr", "2g", 0, 0, 0.3329], ["Pd", "1c", 0.5, 0.5, 0], ["Pd", "2e", 0, 0.5, 0.5], ["Pd", "2h", 0.5, 0.5, 0.3339], ["Pd", "4i", 0, 0.5, 0.1695], ["Sn", "1a", 0, 0, 0]], "relaxed_in": "r²SCAN", "starting_structure": "a calculated one from the Alexandria database"}, "ground_state": {"method": "r²SCAN", "program": "our DFT code", "energy_above_hull_meV_per_atom": 0, "magnetic_order": "none"}, "notes_on_the_results": {"notes": ["Within 1.5 eV of the Fermi level the density of states, per eV and atom and averaged over about 0.1 eV, is highest (1.49) at +1.15 eV. Within 1.5 eV of the Fermi level it is lowest (0.13) at −0.40 eV."]}, "run_times": {"this_property": ["Our DFT code, r²SCAN single point with density of states (12 atoms, 243 k-points, 1,734-point k-mesh for the density of states): 26 s on 16 vCPUs (AMD EPYC)."]}}